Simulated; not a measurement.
{"series": "The ions of VFₙ, in the gas", "what_changes": "the number of F ligands, n", "about": "These values are gathered from the members' own records, and the series may have further members that aren't given here. A pair of members is compared in the methods that have both. The methods disagree on it if two put it in opposite orders, each by more than any stated margin, and it's otherwise too close to tell if one is within that margin. Signs are counted likewise. A percentage is null where the mean size is within the margin. Agreement between methods doesn't show that they're right.", "quantities": [{"quantity": "the vertical ionisation energy, in eV", "methods_and_checks": ["Single points in PySCF, in a triple-zeta basis with diffuse functions (quadruple zeta for CCSD(T)), on ωB97X-D3(BJ) structures, with a shared spin–orbit shift and, unless the value is vertical, zero-point energy. A member may never have been made. The check that follows covers only the members that are marked as within it. On 24 measured vertical ionisation energies of transition metals' compounds (d⁰ and d¹⁰ halides and oxides, metallocenes and two carbonyls), ωB97M-V is off by a mean of 0.22 eV (2.3%), which passes the limit of 5% that was set beforehand, as do its trends."], "members": [{"member": "VF", "ωB97M-V": 7.37, "PBE0-D3(BJ)": 7.56, "r²SCAN-D4": 7.67, "B2GP-PLYP-D3(BJ)": 7.35, "CCSD(T)": 7.42}, {"member": "VF3", "note": "CCSD(T) is unsure, since its triples move it by 0.91 eV for this value.", "ωB97M-V": 10.66, "PBE0-D3(BJ)": 10.58, "r²SCAN-D4": 10.02, "B2GP-PLYP-D3(BJ)": 10.37, "CCSD(T)": 10.49}, {"member": "VF4", "note": "ωB97M-V is 0.49 eV from CCSD(T) for this value, so the main value is unsure. CCSD(T) is unsure, since its triples move it by 1.44 eV for this value. Its own record has more doubts.", "ωB97M-V": 11.2, "PBE0-D3(BJ)": 11.03, "r²SCAN-D4": 10.22, "B2GP-PLYP-D3(BJ)": 10.41, "CCSD(T)": 10.71}, {"member": "VF5", "ωB97M-V": 14.94, "PBE0-D3(BJ)": 14.63, "r²SCAN-D4": 14.07, "B2GP-PLYP-D3(BJ)": 14.91, "CCSD(T)": 14.93}], "agreement": {"margin": 0.05, "all methods": {"on_each_member's_sign": {"agree": 4, "disagree": 0}, "on_each_pair's_order": {"agree": 5, "disagree": 0, "too_close_to_tell": 1}}, "PBE0-D3(BJ) against ωB97M-V": {"on_each_member's_sign": {"agree": 4, "disagree": 0}, "on_each_pair's_order": {"agree": 6, "disagree": 0}, "mean_difference": -0.0925, "mean_absolute_difference_as_percent_of_the_mean_size": 1.7, "mean_absolute_difference_in_changes_between_members_as_percent_of_their_mean_size": 6.8}, "r²SCAN-D4 against ωB97M-V": {"on_each_member's_sign": {"agree": 4, "disagree": 0}, "on_each_pair's_order": {"agree": 6, "disagree": 0}, "mean_difference": -0.547, "mean_absolute_difference_as_percent_of_the_mean_size": 6.3, "mean_absolute_difference_in_changes_between_members_as_percent_of_their_mean_size": 17.5}, "B2GP-PLYP-D3(BJ) against ωB97M-V": {"on_each_member's_sign": {"agree": 4, "disagree": 0}, "on_each_pair's_order": {"agree": 5, "disagree": 0, "too_close_to_tell": 1}, "mean_difference": -0.282, "mean_absolute_difference_as_percent_of_the_mean_size": 2.6, "mean_absolute_difference_in_changes_between_members_as_percent_of_their_mean_size": 11.1}, "CCSD(T) against ωB97M-V": {"on_each_member's_sign": {"agree": 4, "disagree": 0}, "on_each_pair's_order": {"agree": 6, "disagree": 0}, "mean_difference": -0.155, "mean_absolute_difference_as_percent_of_the_mean_size": 1.6, "mean_absolute_difference_in_changes_between_members_as_percent_of_their_mean_size": 7.7}}}, {"quantity": "the adiabatic ionisation energy, in eV", "methods_and_checks": ["Single points in PySCF, in a triple-zeta basis with diffuse functions (quadruple zeta for CCSD(T)), on ωB97X-D3(BJ) structures, with a shared spin–orbit shift and, unless the value is vertical, zero-point energy. A member may never have been made. Each ion has the lowest form that any start reached. Other isomers weren't searched for, and may lie lower. The check that follows covers only the members that are marked as within it. On 23 measured adiabatic ionisation energies of transition metals' compounds (small oxides, carbonyls, Cp compounds and three monofluorides), ωB97M-V is off by a mean of 0.22 eV (2.9%), which passes the limit of 5% that was set beforehand, as do its trends."], "members": [{"ωB97M-V": 7.32, "PBE0-D3(BJ)": 7.49, "r²SCAN-D4": 7.61, "B2GP-PLYP-D3(BJ)": 7.3, "CCSD(T)": 7.37}, {"note": "CCSD(T) is unsure, since its triples move it by 0.71 eV for this value.", "ωB97M-V": 10.21, "PBE0-D3(BJ)": 10.11, "r²SCAN-D4": 9.64, "B2GP-PLYP-D3(BJ)": 10.02, "CCSD(T)": 10.11}, {"note": "CCSD(T) is unsure, since its triples move it by 1.05 eV for this value. VF4 keeps 1 imaginary mode, of up to 88i cm⁻¹, which pushing the atoms that way didn't remove.", "ωB97M-V": 10.72, "PBE0-D3(BJ)": 10.56, "r²SCAN-D4": 9.92, "B2GP-PLYP-D3(BJ)": 10.19, "CCSD(T)": 10.4}, {"ωB97M-V": 12.97, "PBE0-D3(BJ)": 12.94, "r²SCAN-D4": 13.11, "B2GP-PLYP-D3(BJ)": 12.91, "CCSD(T)": 12.96}]}, {"quantity": "the adiabatic electron affinity, in eV", "methods_and_checks": ["Single points in PySCF, in a triple-zeta basis with diffuse functions (quadruple zeta for CCSD(T)), on ωB97X-D3(BJ) structures, with a shared spin–orbit shift and, unless the value is vertical, zero-point energy. A member may never have been made. Each ion has the lowest form that any start reached. Other isomers weren't searched for, and may lie lower. The check that follows covers only the members that are marked as within it. On 36 measured adiabatic electron affinities of transition metals' compounds (mostly oxides and carbonyls, with only two halides), ωB97M-V is off by a mean of 0.20 eV (9.8%), which passes the limit of 12% that was set beforehand, as do its trends."], "members": [{"member": "VF", "ωB97M-V": 0.94, "PBE0-D3(BJ)": 0.75, "r²SCAN-D4": 0.68, "B2GP-PLYP-D3(BJ)": 0.9, "CCSD(T)": 1.04}, {"member": "VF3", "ωB97M-V": 1.79, "PBE0-D3(BJ)": 1.74, "r²SCAN-D4": 1.52, "B2GP-PLYP-D3(BJ)": 1.78, "CCSD(T)": 1.73}, {"member": "VF4", "note": "CCSD(T) is unsure, since its triples move it by 0.65 eV for this value. VF4 keeps 1 imaginary mode, of up to 88i cm⁻¹, which pushing the atoms that way didn't remove.", "ωB97M-V": 3.21, "PBE0-D3(BJ)": 2.98, "r²SCAN-D4": 2.52, "B2GP-PLYP-D3(BJ)": 3.12, "CCSD(T)": 3.15}, {"member": "VF5", "note": "CCSD(T) is unsure, since its triples move it by 1.07 eV for this value.", "ωB97M-V": 4.49, "PBE0-D3(BJ)": 4.22, "r²SCAN-D4": 3.53, "B2GP-PLYP-D3(BJ)": 3.98, "CCSD(T)": 4.23}], "agreement": {"margin": 0.05, "all methods": {"on_each_member's_sign": {"agree": 4, "disagree": 0}, "on_each_pair's_order": {"agree": 6, "disagree": 0}}, "PBE0-D3(BJ) against ωB97M-V": {"on_each_member's_sign": {"agree": 4, "disagree": 0}, "on_each_pair's_order": {"agree": 6, "disagree": 0}, "mean_difference": -0.185, "mean_absolute_difference_as_percent_of_the_mean_size": 7.1, "mean_absolute_difference_in_changes_between_members_as_percent_of_their_mean_size": 5.8}, "r²SCAN-D4 against ωB97M-V": {"on_each_member's_sign": {"agree": 4, "disagree": 0}, "on_each_pair's_order": {"agree": 6, "disagree": 0}, "mean_difference": -0.545, "mean_absolute_difference_as_percent_of_the_mean_size": 20.9, "mean_absolute_difference_in_changes_between_members_as_percent_of_their_mean_size": 20.9}, "B2GP-PLYP-D3(BJ) against ωB97M-V": {"on_each_member's_sign": {"agree": 4, "disagree": 0}, "on_each_pair's_order": {"agree": 6, "disagree": 0}, "mean_difference": -0.163, "mean_absolute_difference_as_percent_of_the_mean_size": 6.2, "mean_absolute_difference_in_changes_between_members_as_percent_of_their_mean_size": 12.8}, "CCSD(T) against ωB97M-V": {"on_each_member's_sign": {"agree": 4, "disagree": 0}, "on_each_pair's_order": {"agree": 6, "disagree": 0}, "mean_difference": -0.07, "mean_absolute_difference_as_percent_of_the_mean_size": 4.6, "mean_absolute_difference_in_changes_between_members_as_percent_of_their_mean_size": 8.9}}}, {"quantity": "the peak of the total cross section for ionisation by electrons, in Å²", "methods_and_checks": ["The binary-encounter-Bethe (BEB) model, on PySCF's Hartree–Fock orbitals with its threshold moved to DFT's ionisation energy, or on G₀W₀'s levels from ωB97X-D3(BJ). Both have core potentials beyond Ne. On 1 measured peak cross section of a transition metal's compound, BEB on Hartree–Fock's levels is off by 0.30 Å² (2.0%), but that is too few to judge."], "members": [{"member": "VF", "BEB on Hartree–Fock's levels": 4.77, "BEB on G₀W₀'s levels": 5.93}, {"member": "VF3", "BEB on Hartree–Fock's levels": 5.7, "BEB on G₀W₀'s levels": 7.0}, {"member": "VF4", "note": "VF4 keeps 1 imaginary mode, of up to 88i cm⁻¹, which pushing the atoms that way didn't remove.", "BEB on Hartree–Fock's levels": 6.31, "BEB on G₀W₀'s levels": 7.86}, {"member": "VF5", "BEB on Hartree–Fock's levels": 7.46, "BEB on G₀W₀'s levels": 9.06}], "agreement": {"BEB on G₀W₀'s levels against BEB on Hartree–Fock's levels": {"on_each_member's_sign": {"agree": 4, "disagree": 0}, "on_each_pair's_order": {"agree": 6, "disagree": 0}, "mean_difference": 1.4, "mean_absolute_difference_as_percent_of_the_mean_size": 23.1, "mean_absolute_difference_in_changes_between_members_as_percent_of_their_mean_size": 18.1}}}, {"quantity": "the mean static electronic polarisability, in Å³", "methods_and_checks": ["ωB97M-V without its VV10 term, in PySCF, with all electrons in x2c-TZVPPall and diffuse functions. The polarisability is the electronic part alone, from the dipole in small static fields. The check that follows covers only the members that are marked as within it. On 16 measured polarisabilities (of hydrides, halides, three metallocenes and OsO4), ωB97M-V is off by a mean of 0.31 Å³ (3.6%), which passes the limit of 6% that was set beforehand, as do its trends."], "members": [{"member": "VF", "ωB97M-V": 10.4}, {"member": "VF3", "ωB97M-V": 4.53}, {"member": "VF4", "note": "VF4 keeps 1 imaginary mode, of up to 88i cm⁻¹, which pushing the atoms that way didn't remove.", "ωB97M-V": 5.0}, {"member": "VF5", "ωB97M-V": 6.05}]}]}